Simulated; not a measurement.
{"formula": "Cr2SeS3", "space_group": "P3m1", "property": "effective masses", "method": {"name": "r²SCAN+rVV10 without spin–orbit coupling or phonons, as the bare bands' conductivity masses, averaged over each edge's carriers at 300 K", "program": "The DFT code and BoltzTraP2 26.3.1", "known_error": "We have no test on magnets or on bands as narrow as its electrons' and holes', whose masses depend strongly on the functional, and whose real carriers often hop as small polarons."}, "notes": ["A carrier's mass is the harmonic mean over directions.", "The distance to the next band is the least at one k-point, among the states within 0.1 eV of the edge.", "The masses are averaged over magnetic domains.", "The moments are held in their order, which a real crystal may have lost at 300 K. Another order, even of nearly the same energy, can halve or double a heavy mass.", "Values are capped at 50 mₑ. A heavier mass is only rough, and the interpolation's noise can make it far too light.", "The magnetic cell is 4 times as large as the crystal's primitive cell. That folds the bands, so the next band can be the same one, brought from another wavevector.", "The remaining notes are on the crystal's structure and ground state.", "Without a U, the gap in r²SCAN+rVV10 of a compound with moments on an open d shell can be several times too narrow.", "r²SCAN+rVV10 can choose the wrong magnetic order, or give one to a crystal that really has none."], "caution": "Some of these results are doubtful; see the notes after them.", "structure": {"cell": {"a": 3.165, "c": 12.323}, "sites": [["Cr", "1a", 0, 0, 0], ["Cr", "1a", 0, 0, 0.4839], ["Se", "1b", "1/3", "2/3", 0.6163], ["S", "1b", "1/3", "2/3", 0.3693], ["S", "1c", "2/3", "1/3", 0.117], ["S", "1c", "2/3", "1/3", 0.883]], "relaxed_in": "r²SCAN+rVV10", "starting_structure": "a calculated one from the Open Quantum Materials Database"}, "values": {"electron_mass_mₑ": 3.8, "electron_masses_by_direction_mₑ": {"in the ab plane": 2.6, "along c": "over 50"}, "electron_density_of_states_mass_mₑ": 7.4, "effective_density_of_conduction_states_at_300_K_per_cm3": 5.1e+20, "distance_to_the_next_conduction_band_of_its_spin_eV": 0.0, "hole_mass_mₑ": 5.9, "hole_masses_by_direction_mₑ": {"in the ab plane": 4.1, "along c": "over 50"}, "hole_density_of_states_mass_mₑ": 7.4, "effective_density_of_valence_states_at_300_K_per_cm3": 5e+20, "distance_to_the_next_valence_band_of_its_spin_eV": 0.0}, "ground_state": {"method": "r²SCAN+rVV10", "program": "dft", "energy_above_hull_meV_per_atom": 227, "magnetic_order": "antiferromagnetic"}, "notes_on_the_results": {"notes": ["Electrons: 2.60 mₑ in the ab plane and 54 along c, with a harmonic mean of 3.81. Their density-of-states mass, with all bands and valleys, is 7.43 mₑ. At the edge's own wavevector, the next band of its spin lies 0.26 eV higher. Among the states within 0.1 eV of the edge, that vertical distance falls to zero.", "Holes: 4.07 mₑ in the ab plane and 58 along c, with a harmonic mean of 5.90. Their density-of-states mass, with all bands and valleys, is 7.39 mₑ. At the edge's own wavevector, the next band of its spin lies 0.26 eV lower. Among the states within 0.1 eV of the edge, that vertical distance falls to zero.", "The gap of these bands, 0.35 eV, is well under HSE06's, 0.63, but HSE06 can overstate the gaps of such compounds, so either may be the nearer.", "The real crystal may be a metal, without these band edges.", "The remaining notes are on the crystal's structure and ground state.", "A non-collinear magnetic order, of which none was calculated, is likely to be lower.", "In its magnetic order, a distortion strains the crystal by up to 0.5%, which is averaged out in the structure that is given."]}, "run_times": {"this_property": ["r²SCAN+rVV10 single point with band energies, 7 runs (24 atoms, 100 k-points, spin-polarised): from 32 s (bands at 2 k-points) to 3.6 min (bands at 320 k-points) on 16 vCPUs (AMD EPYC), summing to 18 min.", "BoltzTraP2, band interpolation and Boltzmann transport (24 atoms, 18 bands, 776 irreducible k-points): 24 s on 4 vCPUs (Intel Xeon).", "Together these used 4.7 vCPU-hours."]}}